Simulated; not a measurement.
{"formula": "Fe2GeO4", "space_group": "Fd-3m", "property": "relaxed structure and ground state", "method": {"name": "PBE0", "program": "dft", "in_general": "The crystal is relaxed with density functional theory in a plane-wave PAW code, using PBE0, a hybrid functional with a quarter of exact exchange, with spin. DFT starts from a learned potential's guess (PET-MAD or PET-OMat) where that lies near the starting structure, and from the starting structure too where the guess goes far. A few collinear magnetic orders are tried wherever a moment survives, and the relaxation keeps the starting symmetry unless such an order lowers it. All this is at 0 K, for perfectly ordered crystals, without zero-point energy, spin–orbit coupling, a Hubbard U or long-range dispersion forces. Here r²SCAN relaxes each crystal first and searches its magnetic orders. PBE0 then relaxes it again on a coarser k-mesh, and its energy is corrected to the usual mesh by the change that r²SCAN shows between the two. In HSE06, where we tested it, that leaves an error of about 2 meV per atom in an insulator, and up to 20 in a metal. Where both functionals give a crystal no moments and a gap of over 0.15 eV, and r²SCAN shows that the coarser mesh displaces its structure, that is corrected in the same way."}, "values": {"volume_Å3_per_atom": 10.66, "density_g_per_cm3": 5.53, "formation_energy_eV_per_atom": -1.696, "band_gap_eV": 2.91, "least_direct_gap_eV": 2.91, "magnetic_order": "antiferromagnetic", "net_spin_moment_μB_per_formula_unit": 0.0, "largest_atomic_spin_moment_μB": 3.49}, "structure": {"origin_choice": 2, "cell": {"a": 8.42}, "sites": [["Fe", "16c", 0, 0, 0], ["Ge", "8b", 0.375, 0.375, 0.375], ["O", "32e", 0.2533, 0.2533, 0.2533]], "relaxed_in": "PBE0", "starting_structure": "a measured one from the Crystallography Open Database", "before_relaxation": {"space_group": "Fd-3m", "origin_choice": 2, "cell": {"a": 8.413}, "sites": [["Fe", "16c", 0, 0, 0], ["Ge", "8b", 0.375, 0.375, 0.375], ["O", "32e", 0.2534, 0.2534, 0.2534]]}}, "measured": ["Measured at an unlisted temperature: a = 8.413 Å (Welch et al., Mineralogical Magazine, 2001; COD 9009520). The relaxed volume is 0.2% larger. In the measured cell, the relaxed fractional coordinates put every atom within 0.01 Å of its measured place."], "notes_on_the_results": {"notes": ["Relaxed Fe₂GeO₄: space group Fd-3m, 14 atoms in the primitive cell, 10.66 Å³ per atom, 5.53 g/cm³", "Neighbours: Fe has 6 O at 2.13 Å [FeO₆ octahedron]. Ge has 4 O at 1.77 Å [GeO₄ tetrahedron]. O has 1 Ge at 1.77 Å and 3 Fe at 2.13 Å. The shortest Fe–Fe distance is 2.98 Å, Fe–Ge 3.49 Å and Ge–Ge 3.65 Å.", "Formation energy: −1.696 eV per atom, from ferromagnetic bcc Fe (space group Im-3m), Ge (space group Fd-3m) and O₂ molecules.", "Magnetism: antiferromagnetic, with no net moment. Spins are opposed in 2/3 of the Fe–Fe pairs at 2.98 Å. The moments within atomic spheres, whose radii are about 0.4 of each atom's shortest bond and so grow with it, are Fe ±3.49 μB. r²SCAN's lowest order has no gap, so the orders were also searched in r²SCAN with a U, and its best with opposed spins was then relaxed in PBE0, as were parallel spins. In PBE0 it lies 8.2 meV per Fe below them. In r²SCAN itself, the best order with opposed spins lies 5.4 meV per Fe above parallel spins.", "r²SCAN had relaxed the crystal to 10.52 Å³ per atom.", "Band gap (PBE0): 2.91 eV, direct. That is in the zone of the magnetic cell, which is twice as large as the crystal's primitive cell and folds its bands. On this structure r²SCAN's gap is 0.50 eV, and direct."]}, "run_times": {"this_calculation": ["r²SCAN single point, 11 runs (spin-polarised): from 11 s (14 atoms, 5×5×5 k-mesh, light settings) to 99 s (28 atoms, 64 k-points) on 4 vCPUs, summing to 8.4 min.", "r²SCAN single point, 5 runs (spin-polarised): from 11 s (14 atoms, 864 k-points) to 2.5 min (28 atoms, 338 k-points) on 16 vCPUs, summing to 6.2 min.", "r²SCAN relaxation, 2 runs (spin-polarised): 20 s (14 atoms, 7×7×7 k-mesh, 4 steps) and 81 s (28 atoms, 64 k-points, 5 steps) on 16 vCPUs (AMD EPYC).", "r²SCAN single point, 3 runs: from 5 s (14 atoms, 5×5×5 k-mesh, light settings) to 41 s (28 atoms, 64 k-points, spin-polarised) on 4 vCPUs, summing to 67 s.", "r²SCAN single point (28 atoms, 338 k-points, spin-polarised): 65 s on 16 vCPUs (Intel Xeon).", "r²SCAN relaxation (28 atoms, 338 k-points, spin-polarised, 7 steps): 71 s on 16 vCPUs (AMD EPYC).", "r²SCAN+U single point, 13 runs: from 4 s (14 atoms, 4×4×4 k-mesh, light settings) to 62 s (28 atoms, 32 k-points, spin-polarised, light settings) on 4 vCPUs (Intel Xeon), summing to 6.5 min.", "r²SCAN+U single point (28 atoms, 216 k-points, spin-polarised): 7.6 min on 16 vCPUs (Intel Xeon).", "r²SCAN+U search for the lowest filling of the orbitals, 2 runs (spin-polarised, light settings): 2.2 min (28 atoms, 8 k-points) and 7.5 min (14 atoms, 16 k-points) on 4 vCPUs (Intel Xeon).", "PBE0 single point, 3 runs (28 atoms, 64 k-points, spin-polarised): 1.7 to 3.8 min each on 32 vCPUs (Intel Xeon), summing to 7.3 min.", "PBE0 single point (28 atoms, 32 k-points, spin-polarised): 87 s on 16 vCPUs (AMD EPYC).", "PBEsol+U single point, 6 runs (28 atoms, spin-polarised): from 9 s (8 k-points) to 34 s (16 k-points) on 4 vCPUs (Intel Xeon), summing to 1.9 min.", "PBEsol+U search for the lowest filling of the orbitals, 3 runs (28 atoms, spin-polarised, light settings): from 50 s (8 k-points) to 7.1 min (16 k-points) on 4 vCPUs (Intel Xeon), summing to 15 min.", "PBE0 single point, 3 runs (28 atoms, 64 k-points, spin-polarised): 4.8 to 8.8 min each on 32 vCPUs (Intel Xeon), summing to 20 min.", "PBE0 relaxation, 3 runs (28 atoms, 64 k-points, spin-polarised): from 4.5 min (5 steps) to 6.7 min (6 steps) on 32 vCPUs, summing to 17 min.", "r²SCAN single point with band energies, 2 runs (28 atoms, 294 k-points, spin-polarised): 71 s (bands at 17 k-points) and 1.9 min (bands at 67 k-points) on 16 vCPUs (AMD EPYC).", "PBE0 single point with band energies (28 atoms, 32 k-points, bands at 4 k-points, spin-polarised): 2.6 min on 16 vCPUs (AMD EPYC).", "Together these used 33 vCPU-hours."]}}